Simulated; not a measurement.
{"formula": "TiVWIr", "space_group": "F-43m", "property": "plasma frequency and Fermi velocity", "method": {"name": "r²SCAN", "program": "The DFT code and BoltzTraP2 26.3.1", "known_error": "In our tests on 28 metals, its plasma frequencies missed the measured ones by 13% in the median and were mostly too high, most of all in the magnets Fe and FeSn, at 1.7 and 2.6 times the measured."}, "notes": ["BoltzTraP2 interpolated the bands from 752 irreducible k-points. The sums over the Fermi surface are at 300 K, without spin–orbit coupling. The plasma frequency is Drude's, unscreened. All electrons are taken to have one mean free path λ, which isn't calculated. Correlations that make electrons heavier are left out."], "values": {"plasma_frequency_eV": 2.82, "rms_fermi_velocity_1e5_m_per_s": 4.72, "resistivity_times_mean_free_path_1e-16_ohm_m2": 30.8}, "structure": {"cell": {"a": 6.145}, "sites": [["Ti", "4a", 0, 0, 0], ["V", "4b", 0.5, 0.5, 0.5], ["W", "4c", 0.25, 0.25, 0.25], ["Ir", "4d", 0.75, 0.75, 0.75]], "relaxed_in": "r²SCAN", "starting_structure": "a calculated one from the Alexandria database"}, "ground_state": {"method": "r²SCAN", "program": "dft", "energy_above_hull_meV_per_atom": 86, "magnetic_order": "none"}, "notes_on_the_results": {"notes": ["On their own k-mesh, these sums have 0.20 states per eV and atom at the Fermi level.", "The remaining notes are on the crystal's structure and ground state.", "Spin–orbit coupling takes the ground state's density of states at the Fermi level from 0.21 to 0.10 per eV per atom."]}, "run_times": {"this_property": ["r²SCAN single point with band energies, 7 runs (4 atoms, 9×9×9 k-mesh): from 7 s (bands at 56 k-points) to 21 s (bands at 320 k-points) on 4 vCPUs, summing to 77 s.", "BoltzTraP2, band interpolation and Boltzmann transport, 4 runs (4 atoms): from 4 s (4 bands, 56 irreducible k-points) to 15 s (5 bands, 752 irreducible k-points) on 4 vCPUs (AMD EPYC), summing to 32 s.", "Together these used 7.3 vCPU-minutes."]}}